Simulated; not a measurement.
{"formula": "Cs2LiCeCl6", "space_group": "Fm-3m", "property": "magnetic ordering temperature, exchange couplings and magnons", "method": {"name": "r²SCAN+U (U = 1 eV on Ce) fit to collinear orders' energies, with a classical Monte Carlo", "program": "The DFT code and UppASD 6.0.2", "known_error": "Our tests had too few crystals with such spins to give its error."}, "notes": ["These values belong to the calculated collinear order, which may well not be the real one, and another order would have others.", "The couplings are from the energies of collinear orders, with the relaxed crystal held. 8 runs were made, in cells of up to 40 atoms. The k-meshes have 9 to 27 points.", "The remaining notes are on the crystal's structure and ground state.", "In our tests on UO₂, CeO₂ and CeF₃, the gap in r²SCAN+U was about 1 to 3 eV too narrow (against the measured gaps in Chen and Kaltsoyannis, J. Phys. Chem. C 126, 11426, 2022; Lukens et al., Chemical Science, 2023; and Itoh et al., Journal of Luminescence, 2009).", "r²SCAN+U can choose the wrong magnetic order, or give one to a crystal that really has none."], "caution": "Some of these results are doubtful; see the notes after them.", "values": {"curie_temperature_K": null}, "structure": {"cell": {"a": 10.689}, "sites": [["Cs", "8c", 0.25, 0.25, 0.25], ["Li", "4a", 0, 0, 0], ["Ce", "4b", 0.5, 0.5, 0.5], ["Cl", "24e", 0.2429, 0, 0]], "relaxed_in": "r²SCAN+U (U = 1 eV on Ce)", "starting_structure": "a calculated one from the Open Quantum Materials Database"}, "ground_state": {"method": "r²SCAN+U", "program": "dft", "energy_above_hull_meV_per_atom": 1, "magnetic_order": "ferromagnetic", "kind_of_order_is_decided_in_this_method": false}, "notes_on_the_results": {"notes": ["Because of the f moments of Ce, none of the figures below is given as a value.", "They are fitted to E = −Σ J e·e over pairs of unit vectors, so a positive J favours parallel spins. There is 1 coupling, out to 7.6 Å, which takes in those of longer bonds. The fit misses the energies by 0.00 meV per spin, where those energies span 0.03 meV per spin. The spins are Ce 1.0 μB, by the orders' net moments. Spin–orbit coupling is left out, and the functional describes the f moments of Ce badly, so what follows may be far from the truth.", "No coupling reaches 0.01 meV, so its spins are as good as free, and there are no values.", "The remaining notes are on the crystal's structure and ground state.", "The magnetic order is undecided, since the lowest states are too close to rank with confidence. The spins lie 7.6 Å or more apart and hardly couple, so they would be paramagnetic at all but the lowest temperatures."]}, "run_times": {"this_property": ["r²SCAN+U single point, 4 runs (20 atoms, spin-polarised): from 47 s to 69 s (both of those: 3×3×3 k-mesh) on 4 vCPUs (Intel Xeon), summing to 3.9 min.", "r²SCAN+U single point, 4 runs (40 atoms, spin-polarised): from 38 s to 1.8 min (both of those: 18 k-points) on 16 vCPUs (Intel Xeon), summing to 4.4 min.", "Together these used 86 vCPU-minutes."]}}